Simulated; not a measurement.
{"formula": "Bi6SbO12", "space_group": "R-3", "property": "relaxed structure and formation energy", "method": {"name": "r²SCAN", "program": "dft", "known_error": "On oxides and halides in our tests, it missed measured formation enthalpies by 0.07 eV per atom and volumes by 1% on average. Its competing phases and elements may have used any of our builds. Put on one zero, their energies agreed within 0.13 meV per atom in nine of ten, but about one magnetic run in fifty ended in another state."}, "notes": ["A learned potential took the relaxation's first steps, and DFT finished it. No distortion of lower symmetry was looked for, except any that an order of spins or orbitals brings, so the crystal may be unstable against one.", "The values with spin–orbit coupling rest on a further run, with no atom moved. All the others leave it out. In our tests on four compounds of Pb, formation energies lay 0.12 eV per atom below measured enthalpies on average without the coupling, and 0.03 below with it.", "The hull is built from a list of measured and predicted phases of these elements, in the same method. Most of those were relaxed by a learned potential and then loosely by DFT, which in a few left the potential's cell as it was.", "Without spin–orbit coupling, which lowers free atoms of Tl, Pb, Bi and Po, the cohesive energy is too high.", "The states at the Fermi level are averaged over about 0.1 eV.", "A label such as O1 counts that element's sites, in the structure's order.", "The formation energy is relative to rhombohedral Bi, rhombohedral Sb and O₂ molecules.", "Our list of phases has no other structure of this formula, so none was compared."], "values": {"formation_energy_eV_per_atom": -1.284, "energy_above_hull_meV_per_atom": 56, "cohesive_energy_eV_per_atom": 3.93, "band_gap_eV": 0.0, "states_at_fermi_level_per_eV_per_atom": 0.49, "unenhanced_sommerfeld_coefficient_mJ_per_K2_per_mol_of_atoms": 1.16, "density_g_per_cm3": 8.98, "volume_Å3_per_atom": 15.26, "magnetic_order": "none", "formation_energy_with_spin_orbit_eV_per_atom": -1.132, "band_gap_with_spin_orbit_eV": 0.0, "states_at_fermi_level_with_spin_orbit_per_eV_per_atom": 0.49, "dimensions_of_bonding": 3, "is_polar": false, "nearest_neighbours_Å": {"Sb–O": 2.0, "Bi–O": 2.19}, "neighbours": {"Bi": "7 O (3 at 2.19 to 2.20 and 4 at 2.58 to 2.81 Å)", "Sb": "6 O at 2.00 Å [SbO₆ octahedron, angles 87 to 93°]", "O1": "4 Bi (2 at 2.19 to 2.20 and 2 at 2.58 to 2.59 Å, the nearest two 131° apart)", "O2": "1 Sb at 2.00 Å and 3 Bi (1 at 2.20, 1 at 2.76 and 1 at 2.81 Å)"}, "shortest_distances_of_other_pairs_Å": {"Bi–Bi": 3.79, "Bi–Sb": 3.87}, "lowest_mixture_of_other_formulas": [{"formula": "Bi3SbO7", "space_group": "P-1", "share_of_atoms": 0.579, "formation_energy_eV_per_atom": -1.423, "structure_is_from": "the Materials Project"}, {"formula": "Bi4O7", "space_group": "P-1", "share_of_atoms": 0.289, "formation_energy_eV_per_atom": -1.197, "structure_is_from": "the Materials Project"}, {"formula": "Bi2O3", "space_group": "P2_1/c", "share_of_atoms": 0.132, "formation_energy_eV_per_atom": -1.284, "structure_is_from": "the Materials Project"}], "energy_above_that_mixture_meV_per_atom": 56}, "structure": {"cell": {"a": 10.328, "c": 9.416}, "sites": [["Bi", "18f", 0.0469, 0.2425, 0.66], ["Sb", "3a", 0, 0, 0], ["O", "18f", 0.0388, 0.2046, 0.3882], ["O", "18f", 0.045, 0.1802, 0.8843]], "relaxed_in": "r²SCAN", "before_relaxation": {"source": "a calculated one from the Alexandria database", "space_group": "R-3", "cell": {"a": 10.335, "c": 9.557}, "sites": [["Bi", "18f", 0.0463, 0.2492, 0.6551], ["Sb", "3a", 0, 0, 0], ["O", "18f", 0.0385, 0.2125, 0.3942], ["O", "18f", 0.0416, 0.1833, 0.8865]]}}, "notes_on_the_results": {"notes": ["Through its 7 O, Bi shares edges with 8 Bi and 1 Sb, and corners with 2 Bi and 1 Sb. Through its 6 O, Sb shares edges with 6 Bi, and corners with 6 Bi.", "The relaxed crystal is itself among the listed phases, one from Alexandria.", "No moments survive from a start with parallel spins.", "Its Fermi level lies about 0.1 eV below a gap of about 3.0 eV, with 1 hole between them for every 19 atoms."]}, "run_times": {"relaxation_and_ground_state": ["The learned potential PET-MAD, first guess at the structure, which DFT may not use (19 atoms): 12 s on 4 vCPUs (Intel Xeon).", "r²SCAN single point, 3 runs (19 atoms): from 13 s (81 k-points, light settings) to 16 s (54 k-points, spin-polarised) on 4 vCPUs (Intel Xeon), summing to 43 s.", "r²SCAN relaxation (19 atoms, 162 k-points, 9 steps): 40 s on 16 vCPUs (Intel Xeon).", "r²SCAN relaxation (19 atoms, 325 k-points, 2 steps): 56 s on 4 vCPUs (Intel Xeon Platinum 8375C).", "r²SCAN single point with band energies (19 atoms, 160 k-points, bands at 138 k-points): 14 s on 16 vCPUs (AMD EPYC).", "r²SCAN single point with density of states (19 atoms, 81 k-points, 648-point k-mesh for the density of states): 10 s on 16 vCPUs (AMD EPYC).", "r²SCAN+SOC single point with density of states (19 atoms, 81 k-points, 648-point k-mesh for the density of states): 71 s on 16 vCPUs (AMD EPYC).", "Together these used 43 vCPU-minutes."]}}